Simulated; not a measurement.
{"formula": "LaCoIrO6", "space_group": "P312", "property": "band gap", "method": {"name": "HSE06, without phonons or spin–orbit coupling", "program": "dft", "known_error": "In our one test on a magnet of a 4d or 5d metal HSE06's gap was about 2 eV wider than the measured one, and in 44 magnetic insulators of 3d metals it missed by 0.7 eV on average."}, "notes": ["Whether the gap is direct is judged in the zone of the magnetic cell, which is 4 times as large as the crystal's primitive cell and folds its bands.", "If this gap lies between the filled and the empty d levels of Co, HSE06 may overstate it, since in pyrite it sets such levels over 1 eV farther apart than GW does (Zhang and Jiang, 2021, Front. Chem. 9, 747972).", "Spin–orbit coupling, which is left out, may change this gap.", "An atomic sphere holds only a third to three quarters of a 4d or 5d ion's spin.", "The remaining notes are on the crystal's structure and ground state.", "The magnetic orders were compared without spin–orbit coupling, which is strong on Ir, and can change which is lowest.", "r²SCAN+U can choose the wrong magnetic order, or give one to a crystal that really has none."], "caution": "Some of these results are doubtful; see the notes after them.", "values": {"band_gap_eV": 1.69, "gap_type": "indirect", "least_direct_gap_eV": 1.73, "band_gap_with_spin_orbit_eV": null, "sizes_of_the_largest_moments_within_atomic_spheres_μB": {"Ir": 1.18, "O": 0.19}}, "structure": {"cell": {"a": 5.053, "c": 5.208}, "sites": [["La", "1a", 0, 0, 0], ["Co", "1d", "1/3", "2/3", 0.5], ["Ir", "1f", "2/3", "1/3", 0.5], ["O", "6l", 0.0035, 0.3724, 0.7028]], "relaxed_in": "r²SCAN+U (U = 2.3 eV on Co)", "starting_structure": "a calculated one from the Alexandria database"}, "ground_state": {"method": "r²SCAN+U", "program": "dft", "energy_above_hull_meV_per_atom": 8, "band_gap_eV": 0.62, "band_gap_with_spin_orbit_eV": 0.53, "magnetic_order": "antiferromagnetic", "kind_of_order_is_decided_in_this_method": false}, "notes_on_the_results": {"notes": ["HSE06 can hold up moments and open a false gap in a compound of a 4d or 5d metal that is really a metal, as many ruthenates and molybdates are.", "HSE06 with spin–orbit coupling isn't set up here for magnets. The change that the coupling makes in r²SCAN+U would leave a gap of 1.59 eV, but what it does to this partly filled shell there needn't hold in HSE06.", "The remaining notes are on the crystal's structure and ground state.", "The magnetic order is undecided, since the states that were compared may fill their orbitals differently.", "In its magnetic order, a distortion shifts atoms by up to 0.01 Å, which is averaged out in the structure that is given."]}, "run_times": {"this_property": ["HSE06 single point with band energies (36 atoms, 16 k-points, bands at 4 k-points, spin-polarised): 3.1 min on 16 vCPUs (AMD EPYC)."]}}